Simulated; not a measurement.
{"formula": "GaAl2As3", "space_group": "Cc", "property": "Seebeck coefficient against doping and temperature", "of": {"carriers": "electrons"}, "method": {"name": "Boltzmann equation at a constant relaxation time, on r²SCAN's bands with spin–orbit coupling", "program": "The DFT code and BoltzTraP2 26.3.1"}, "notes": ["BoltzTraP2 interpolated the bands from 528 k-points that symmetry leaves distinct, and misses further points near the edges by about 2 meV.", "Each mass is that of one parabolic band with as many electrons and the same conductivity or Seebeck coefficient.", "The values without an axis are for grains of all orientations side by side. In so low a symmetry the axes are the conductivity's principal ones, which are found anew at each doping and temperature.", "While one sign of carrier conducts, the coefficient depends on how the relaxation time changes with energy, and not on its length. The second set of values has scattering in proportion to the density of states, which in doped crystals missed measurements by more, nearly always falling short, and sometimes had the wrong sign.", "Doping only moves the Fermi level in the static crystal's bands, which is crude at 10²¹ per cm³. Phonon drag and polarons are left out, and whether the crystal can be so doped or so heated isn't calculated.", "The remaining notes are on the crystal's structure and ground state.", "The gap in r²SCAN is typically 20 to 30% too narrow, by our tests."], "caution": "Some of these results are doubtful; see the notes after them.", "values": {"net_doping_per_cm3": [1e+18, 1e+19, 1e+20, 1e+21], "seebeck_coefficient_microvolt_per_K": {"300 K": [-480, -285, -116, -49], "600 K": [-582, -385, -201, -90], "900 K": [-654, -456, -267, -124]}, "seebeck_coefficient_with_scattering_by_density_of_states_microvolt_per_K": {"300 K": [-416, -227, -75, -19], "600 K": [-513, -317, -135, -36], "900 K": [-571, -374, -185, -57]}, "seebeck_coefficient_by_axis_microvolt_per_K": {"best conducting": {"300 K": [-475, -281, -118, -53], "600 K": [-586, -390, -207, -95], "900 K": [-662, -464, -276, -130]}, "second": {"300 K": [-478, -284, -115, -51], "600 K": [-576, -380, -196, -90], "900 K": [-646, -448, -259, -121]}, "third": {"300 K": [-486, -290, -116, -43], "600 K": [-583, -386, -201, -84], "900 K": [-653, -456, -266, -120]}}, "conductivity_over_relaxation_time_1e18_per_ohm_m_s": {"300 K": [0.079, 0.79, 7.5, 60], "600 K": [0.073, 0.73, 7.0, 60], "900 K": [0.068, 0.68, 6.6, 59]}, "conductivity_over_relaxation_time_by_axis_1e18_per_ohm_m_s": {"best conducting": {"300 K": [0.083, 0.82, 7.8, 70], "600 K": [0.077, 0.76, 7.5, 70], "900 K": [0.073, 0.73, 7.2, 70]}, "second": {"300 K": [0.082, 0.82, 7.6, 56], "600 K": [0.074, 0.73, 7.0, 56], "900 K": [0.066, 0.66, 6.4, 55]}, "third": {"300 K": [0.072, 0.72, 7.0, 54], "600 K": [0.068, 0.68, 6.6, 54], "900 K": [0.063, 0.63, 6.2, 54]}}, "undoped_seebeck_coefficient_microvolt_per_K": {"900 K": -204}, "undoped_seebeck_coefficient_with_scattering_by_density_of_states_microvolt_per_K": {"900 K": -241}, "undoped_seebeck_coefficient_by_axis_microvolt_per_K": {"best conducting": {"900 K": -252}, "second": {"900 K": -194}, "third": {"900 K": -161}}, "undoped_conductivity_over_relaxation_time_1e18_per_ohm_m_s": {"900 K": 0.00027}, "undoped_conductivity_over_relaxation_time_by_axis_1e18_per_ohm_m_s": {"best conducting": {"900 K": 0.00028}, "second": {"900 K": 0.00026}, "third": {"900 K": 0.00026}}, "undoped_carriers_of_each_sign_per_cm3": {"900 K": 2400000000000000.0}, "fermi_level_above_the_conduction_band_bottom_eV": {"300 K": [-0.07, -0.01, 0.08, 0.31], "600 K": [-0.21, -0.09, 0.05, 0.3], "900 K": [-0.38, -0.2, 0.0, 0.27]}, "conductivity_mass_in_electron_masses": {"300 K": [0.36, 0.36, 0.38, 0.47], "600 K": [0.39, 0.39, 0.4, 0.47], "900 K": [0.42, 0.42, 0.43, 0.47]}, "seebeck_mass_in_electron_masses": {"300 K": [0.9, 0.9, 0.93, 1.7], "600 K": [0.99, 1.0, 1.0, 1.6], "900 K": [1.2, 1.2, 1.2, 1.6]}, "highest_power_factor_over_relaxation_time_1e10_W_per_m_K2_s": {"300 K": 15, "600 K": 49, "900 K": 92}, "doping_at_that_power_factor_per_cm3": {"300 K": 1e+21, "600 K": 1e+21, "900 K": 1e+21}, "seebeck_coefficient_at_that_power_factor_microvolt_per_K": {"300 K": -49, "600 K": -90, "900 K": -124}, "with_a_coefficient_of_at_least_100_microvolt_per_K": {"highest_power_factor_over_relaxation_time_1e10_W_per_m_K2_s": {"300 K": 10, "600 K": 45}, "doping_at_that_power_factor_per_cm3": {"300 K": 8e+19, "600 K": 7e+20}, "seebeck_coefficient_at_that_power_factor_microvolt_per_K": {"300 K": -130, "600 K": -100}}, "gap_of_these_bands_eV": 1.69}, "structure": {"cell": {"a": 6.948, "b": 12.043, "c": 6.948, "beta": 109.41}, "sites": [["Ga", "4a", 0, 0.0831, 0], ["Al", "4a", 0.0001, 0.2499, 0.4999], ["Al", "4a", 0.4993, 0.0834, 0.4999], ["As", "4a", 0.3745, 0.4166, 0.1248], ["As", "4a", 0.3749, 0.2501, 0.6251], ["As", "4a", 0.3752, 0.0834, 0.125]], "relaxed_in": "r²SCAN", "starting_structure": "a calculated one from the Alexandria database"}, "ground_state": {"method": "r²SCAN", "program": "dft", "energy_above_hull_meV_per_atom": 3, "magnetic_order": "none"}, "notes_on_the_results": {"notes": ["The bands have a gap of 1.69 eV, against a gap of 1.79 eV without spin–orbit coupling.", "Within 0.3 eV of their bottom, the conduction bands have minima at the zone-boundary point k = (0, 1, 0) (one valley), at the zone-boundary point k = (0.5, 0.5, −0.5) (2 valleys, 0.01 eV higher), at Γ (one valley, 0.24 eV higher), at a point near k = (0.35, 0.99, −0.35) (2 valleys, 0.26 eV higher) and further off at other points. Here k is in the reciprocal axes of the conventional cell. Valleys with a barrier of under 15 meV between them count as one.", "The undoped values hang on the gap, and the coefficient above all on the assumption that electrons and holes have the same relaxation time. At 900 K they hold only for a perfect crystal, since a real one's defects can outnumber so few carriers. At 900 K the coefficient can be tens of μV/K off, since the sums count no state over 18 kT from the Fermi level. At 300 and 600 K the gap is too wide for the sums to give them.", "The highest power factor is sought among the dopings of 10¹⁷ to 10²¹ per cm³ that give the coefficient the carriers' own sign, and leave the Fermi level within 0.5 eV of the gap. At 300, 600 and 900 K it is still rising at one of those limits. At 300 and 600 K its coefficient is under 100 μV/K in size, so the carriers' own conduction of heat would leave a poor thermoelectric."], "on_the_method": {"known_error": "In our only tests with gaps over 1 eV in r²SCAN, on three oxides and TiCoSb, whose gaps reach 2.2 eV, it fell short of all 14 measured coefficients, typically by a third."}}, "run_times": {"this_property": ["r²SCAN+SOC single point with band energies, 4 runs (12 atoms, 36 k-points): from 21 s (bands at 5 k-points) to 3.4 min (bands at 250 k-points) on 16 vCPUs (AMD EPYC), summing to 6.8 min.", "BoltzTraP2, band interpolation and Boltzmann transport (12 atoms, 20 bands, 528 irreducible k-points): 37 s on 4 vCPUs (AMD EPYC).", "BoltzTraP2, band interpolation and search for valleys (12 atoms, 20 bands, 528 irreducible k-points): 23 s on 4 vCPUs (AMD EPYC).", "Together these used 1.9 vCPU-hours."]}}